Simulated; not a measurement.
{"material": "amorphous Al₃₇Zr₃₂Ge₃₁ oxide", "family": "optical oxide films and glasses", "design": {"base": "Al", "second": "Ge", "second_percent": 31, "third": "Zr", "third_percent": 32, "fourth": null, "fourth_percent": 0}, "nominal_atomic_percent": {"Al": 13.14, "Ge": 11.01, "O": 64.48, "Zr": 11.37}, "method": "One cell of this glass, which learned potentials quenched from the melt and DFT then relaxed. One cell's values scatter about the glass's. Springs kept the hot anions from pairing. So fast a quench leaves more disorder than a real glass has, and the composition may really crystallise or unmix. VASP then calculated the cells in r²SCAN+rVV10 at one k-point, without spin. A cell counts as relaxed if no force is over 0.15 eV/Å. A learned potential proposes how the ions follow a strain or a field, and directions in which it slides are pinned. That can leave one cell's modulus a fifth too high. The moduli are Voigt's averages, an upper bound. Neighbours are counted within 1.32 times the cation's usual distance to its three nearest anions, and their means are over the cations. The mean bond length averages each kind of bond's median. The formation energy is from the elements' crystals and molecules, whose runs had their own cutoff and k-meshes, with no correction. The electrons' responses are plain r²SCAN's. The spectrum is of independent electrons on a finer mesh, with the empty bands raised by HSE06's shift. Tauc's line is fitted where α is 30,000 to 200,000 per cm, and no gap is given where it ends well below the cells' lowest transitions. The index is at 633 nm, from ε∞ in a finite field, with that spectrum's dispersion.", "check_against_measurements": {"summary": "Against measurements on dense films and bulk glasses of oxides and oxynitrides, this method's mean error, and its root-mean-square error in a change, were: density 1% low and 5% (45 cases); Young's modulus 18% low and 21% (29 cases); index 1% high and 3% (34 cases); dielectric constant κ 3% low and 37% (76 cases); Tauc gap 13% low and 23% (31 cases, and 1 with no value). Over amorphous materials of all sorts, they were 1% high and 2% for 50 bond lengths, and 1% high and 13% for 53 coordination numbers. No formation energy or thermal conductivity was compared.", "properties": {"density": {"bar": "met", "least_change_taken_as_resolved": "12%"}, "Young's modulus": {"bar": "missed, with an error in a change of 21% (23% among films), against a bar of 11% and 64% for predicting no change", "least_change_taken_as_resolved": "26%"}, "refractive index": {"bar": "missed, with an error in a change of 4.1% among films, against a bar of 3.5% and 19% for predicting no change", "least_change_taken_as_resolved": "7%"}, "dielectric constant κ": {"bar": "missed, with an error in a change of 37% (45% among films), against a bar of 15% and 90% for predicting no change", "least_change_taken_as_resolved": "57%"}, "Tauc gap": {"bar": "missed, with an error in a change of 23%, against a bar of 9% and 39% for predicting no change", "least_change_taken_as_resolved": "26%"}, "mean bond length": {"bar": "missed, with an error in a change of 2.7% among films, against a bar of 2% and 22% for predicting no change", "least_change_taken_as_resolved": "4%"}, "mean coordination number": {"bar": "missed, with an error in a change of 13% (15% among films), against a bar of 10% and 69% for predicting no change", "least_change_taken_as_resolved": "17%"}}}, "known_limit": "In the comparison with measurements, five of nine films with much La or Zr had a calculated κ of 1.6 to 1.8 times the measured one, though two of LaLuO₃ had a third too little. So a rise in κ that comes from adding either may not be real.", "atoms_in_the_cell": {"Al": 14, "Ge": 11, "O": 67, "Zr": 12}, "density_g_per_cm3": 4.195, "youngs_modulus_gpa": 95.201, "mean_coordination": 5.054, "mean_bond_length_angstrom": 1.931, "formation_energy_ev_per_atom": -2.872, "bulk_modulus_gpa": 67.453, "shear_modulus_gpa": 37.636, "failures": [], "structure_from_the_learned_potential": {"cubic_cell_side_angstrom": 10.996, "positions_angstrom": {"Al": [[5.315, 8.223, 1.856], [5.743, 6.219, 10.428], [10.172, 7.696, 5.31], [2.813, 9.249, 0.32], [9.078, 8.959, 10.535], [7.391, 3.696, 4.808], [6.554, 3.282, 10.925], [9.605, 5.659, 3.301], [1.473, 3.204, 8.025], [4.933, 1.948, 4.096], [7.328, 0.862, 5.952], [6.388, 4.268, 7.818], [6.293, 9.038, 9.717], [7.223, 5.647, 2.112]], "Ge": [[4.487, 1.99, 7.146], [5.434, 7.12, 7.505], [8.836, 0.476, 0.858], [0.457, 7.88, 9.95], [2.254, 1.406, 5.223], [3.372, 7.973, 4.424], [2.337, 0.784, 2.091], [10.081, 1.511, 7.168], [6.816, 10.922, 3.06], [10.508, 2.192, 10.042], [4.858, 5.109, 3.356]], "O": [[7.107, 10.426, 4.773], [1.057, 10.717, 2.514], [0.864, 1.838, 9.026], [6.53, 4.419, 3.282], [10.379, 1.224, 0.484], [3.907, 6.26, 7.323], [3.866, 8.101, 0.963], [2.326, 3.923, 9.494], [6.63, 2.086, 4.771], [4.225, 1.204, 5.58], [4.871, 2.735, 0.104], [6.791, 3.203, 9.157], [7.16, 4.466, 6.329], [1.198, 8.545, 0.435], [1.779, 4.583, 4.655], [6.244, 5.918, 8.631], [5.986, 7.413, 5.91], [6.183, 1.431, 7.312], [4.729, 3.751, 7.306], [3.029, 1.552, 3.543], [1.978, 7.75, 3.372], [2.025, 10.914, 6.044], [8.845, 5.235, 1.665], [1.906, 7.994, 8.785], [8.296, 0.665, 2.502], [8.976, 4.093, 4.223], [10.927, 3.073, 7.003], [10.174, 8.855, 4.024], [2.41, 1.99, 0.78], [7.627, 1.877, 0.128], [3.888, 6.178, 4.511], [1.761, 4.922, 7.339], [0.012, 4.406, 2.883], [4.444, 3.688, 4.471], [8.879, 1.761, 5.942], [9.572, 9.667, 1.15], [5.439, 0.903, 2.76], [9.811, 7.333, 10.808], [10.467, 9.209, 9.287], [7.892, 10.813, 7.44], [1.513, 5.057, 0.932], [10.167, 3.832, 10.412], [8.071, 6.755, 3.491], [5.699, 6.564, 2.466], [6.752, 9.246, 2.422], [2.846, 10.214, 9.837], [2.565, 2.654, 6.586], [5.151, 8.453, 8.532], [6.248, 7.826, 0.062], [2.804, 8.381, 6.007], [3.45, 10.678, 1.268], [10.987, 8.337, 6.734], [6.557, 4.991, 0.45], [10.637, 10.846, 7.208], [7.933, 8.589, 9.11], [10.505, 6.067, 4.852], [4.781, 8.683, 3.71], [9.257, 1.725, 8.789], [5.76, 10.774, 9.938], [0.676, 1.945, 4.659], [8.271, 10.613, 10.384], [3.775, 1.447, 8.6], [4.061, 5.66, 10.306], [10.869, 6.785, 2.258], [3.579, 4.81, 2.2], [0.644, 6.129, 9.746], [8.543, 8.179, 5.975]], "Zr": [[0.085, 8.934, 2.346], [7.27, 1.082, 9.115], [2.542, 5.955, 8.909], [9.177, 9.307, 7.576], [3.291, 4.719, 5.997], [7.081, 8.218, 4.473], [10.856, 3.736, 4.892], [1.61, 5.675, 2.903], [1.579, 9.428, 7.22], [3.164, 3.918, 0.332], [10.508, 5.446, 0.503], [3.949, 0.735, 10.404]]}}, "structure_relaxed_by_dft": {"cubic_cell_side_angstrom": 10.979, "positions_angstrom": {"Al": [[5.299, 8.219, 1.849], [5.73, 6.205, 10.413], [10.167, 7.672, 5.327], [2.795, 9.228, 0.274], [9.043, 8.936, 10.535], [7.382, 3.688, 4.792], [6.54, 3.266, 10.922], [9.592, 5.65, 3.293], [1.481, 3.197, 8.006], [4.925, 1.951, 4.077], [7.326, 0.857, 5.944], [6.393, 4.272, 7.809], [6.276, 9.037, 9.707], [7.212, 5.641, 2.108]], "Ge": [[4.49, 2.0, 7.117], [5.418, 7.125, 7.492], [8.827, 0.474, 0.866], [0.434, 7.851, 9.953], [2.263, 1.393, 5.208], [3.361, 7.997, 4.434], [2.323, 0.787, 2.073], [10.087, 1.499, 7.153], [6.807, 10.916, 3.054], [10.523, 2.168, 10.029], [4.857, 5.117, 3.361]], "O": [[7.094, 10.411, 4.771], [1.055, 10.702, 2.53], [0.884, 1.807, 8.988], [6.524, 4.415, 3.282], [10.389, 1.197, 0.486], [3.891, 6.262, 7.315], [3.856, 8.093, 0.939], [2.309, 3.91, 9.485], [6.625, 2.078, 4.753], [4.229, 1.189, 5.555], [4.859, 2.71, 0.101], [6.776, 3.199, 9.152], [7.16, 4.46, 6.313], [1.185, 8.534, 0.445], [1.769, 4.568, 4.646], [6.236, 5.921, 8.622], [5.964, 7.393, 5.886], [6.186, 1.437, 7.292], [4.732, 3.764, 7.293], [3.033, 1.554, 3.519], [1.966, 7.761, 3.375], [2.032, 10.9, 6.061], [8.827, 5.214, 1.662], [1.907, 7.965, 8.804], [8.298, 0.678, 2.519], [8.967, 4.083, 4.205], [10.926, 3.068, 6.982], [10.157, 8.837, 4.046], [2.371, 2.003, 0.77], [7.635, 1.88, 0.137], [3.858, 6.187, 4.498], [1.755, 4.914, 7.327], [0.028, 4.4, 2.853], [4.442, 3.687, 4.475], [8.875, 1.75, 5.931], [9.549, 9.655, 1.163], [5.431, 0.918, 2.731], [9.776, 7.317, 10.819], [10.44, 9.194, 9.292], [7.885, 10.796, 7.433], [1.534, 5.096, 0.922], [10.176, 3.806, 10.4], [8.065, 6.74, 3.482], [5.688, 6.564, 2.468], [6.742, 9.24, 2.405], [2.812, 10.201, 9.766], [2.577, 2.653, 6.568], [5.143, 8.478, 8.499], [6.235, 7.814, 0.062], [2.807, 8.384, 6.031], [3.419, 10.659, 1.227], [10.976, 8.306, 6.756], [6.533, 4.977, 0.458], [10.631, 10.808, 7.203], [7.91, 8.565, 9.1], [10.492, 6.048, 4.848], [4.771, 8.688, 3.693], [9.259, 1.712, 8.78], [5.74, 10.767, 9.918], [0.671, 1.907, 4.65], [8.242, 10.59, 10.376], [3.771, 1.462, 8.573], [4.056, 5.645, 10.283], [10.85, 6.772, 2.268], [3.582, 4.793, 2.204], [0.61, 6.099, 9.721], [8.527, 8.154, 5.973]], "Zr": [[0.083, 8.921, 2.363], [7.264, 1.086, 9.096], [2.523, 5.944, 8.901], [9.164, 9.281, 7.576], [3.285, 4.723, 5.987], [7.08, 8.207, 4.465], [10.841, 3.706, 4.859], [1.626, 5.684, 2.905], [1.585, 9.438, 7.267], [3.155, 3.917, 0.338], [10.495, 5.426, 0.511], [3.926, 0.744, 10.367]]}}, "run_times": ["melt and quench on the learned potential PET-MAD-S 1.6 (with VASP's single points, to correct its pressure), 6 runs (96 to 104 atoms): 4,139 to 5,976 s each on 4 vCPUs (AMD EPYC, Intel Xeon).", "r²SCAN+rVV10 relaxation in VASP, 6 runs (96 to 104 atoms): 510 to 1,881 s each on 16 vCPUs (AMD EPYC, Intel Xeon).", "r²SCAN response to a field in VASP, 4 runs (96 to 101 atoms): 885 to 2,990 s each on 16 vCPUs (AMD EPYC, Intel Xeon).", "r²SCAN+rVV10 force constants in VASP, 4 runs (96 to 101 atoms): 689 to 1,395 s each on 16 vCPUs (AMD EPYC, Intel Xeon).", "r²SCAN+rVV10 elastic constants in VASP, 5 runs (96 to 104 atoms): 1,295 to 2,637 s each on 16 vCPUs (AMD EPYC).", "HSE06 levels in VASP, 4 runs (96 to 101 atoms): 159 to 307 s each on 16 vCPUs (AMD EPYC, Intel Xeon).", "r²SCAN optical spectrum in VASP, 4 runs (96 to 101 atoms): 440 to 1,104 s each on 16 vCPUs (AMD EPYC, Intel Xeon).", "r²SCAN+rVV10 elastic constants in VASP, with no result: 3,648 s on 16 vCPUs (Intel Xeon)."]}